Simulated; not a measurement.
{"formula": "BaCeBr6", "space_group": "Cc", "property": "electric field gradients and quadrupole couplings", "method": {"name": "r²SCAN+rVV10", "program": "dft", "known_error": "In our tests on 74 crystals, 83 quadrupole couplings of various elements lay typically 10% from the measured ones, and within 25% four times in five, though small ones can be far off."}, "notes": ["The gradients are for atoms at rest. Vzz is the tensor's principal value of largest size. A coupling is the size of eQVzz/h, for the isotope's tabulated quadrupole moment Q (Stone, IAEA, INDC(NDS)-0833, 2021). A site's number counts its element's sites in the structure's order.", "Spin–orbit coupling is left out, which can move the gradients at and beside Ce. In our tests it moved some heavy elements' by next to nothing, and Bi's in Bi₂Se₃ by over half.", "The remaining notes are on the crystal's structure and ground state.", "r²SCAN leaves the 4f electron of trivalent Ce at the Fermi level, which can make an insulator a metal. A partly filled 4f shell has several states in r²SCAN, and a calculation can end in one that is up to 0.1 eV per atom above the lowest.", "The gap of a halide in r²SCAN+rVV10 is typically 25 to 35% too narrow, by our tests."], "caution": "Some of these results are doubtful; see the notes after them.", "values": {"sites": {"Ba": {"Vzz_1e21_V_per_m2": 4.13, "asymmetry": 0.24, "isotope": "137Ba", "quadrupole_coupling_size_MHz": 23.6, "highest_NQR_line_MHz": 11.9}, "Ce": {"Vzz_1e21_V_per_m2": 6.37, "asymmetry": 0.56}, "Br1": {"Vzz_1e21_V_per_m2": -8.87, "asymmetry": 0.7, "Vzz_axis": "at 89° to its shortest bond (to Ce)", "isotope": "79Br", "quadrupole_coupling_size_MHz": 66.2, "highest_NQR_line_MHz": 35.7}, "Br2": {"Vzz_1e21_V_per_m2": -9.14, "asymmetry": 0.78, "Vzz_axis": "at 87° to its shortest bond (to Ce)", "isotope": "79Br", "quadrupole_coupling_size_MHz": 68.2, "highest_NQR_line_MHz": 37.4}, "Br3": {"Vzz_1e21_V_per_m2": -8.31, "asymmetry": 0.85, "Vzz_axis": "at 90° to its shortest bond (to Ce)", "isotope": "79Br", "quadrupole_coupling_size_MHz": 62.0, "highest_NQR_line_MHz": 34.5}, "Br4": {"Vzz_1e21_V_per_m2": -9.78, "asymmetry": 0.74, "Vzz_axis": "at 89° to its shortest bond (to Ce)", "isotope": "79Br", "quadrupole_coupling_size_MHz": 73.0, "highest_NQR_line_MHz": 39.7}, "Br5": {"Vzz_1e21_V_per_m2": -7.23, "asymmetry": 0.85, "Vzz_axis": "at 90° to its shortest bond (to Ce)", "isotope": "79Br", "quadrupole_coupling_size_MHz": 54.0, "highest_NQR_line_MHz": 30.1}, "Br6": {"Vzz_1e21_V_per_m2": -7.15, "asymmetry": 0.79, "Vzz_axis": "at 89° to its shortest bond (to Ce)", "isotope": "79Br", "quadrupole_coupling_size_MHz": 53.3, "highest_NQR_line_MHz": 29.3}}}, "structure": {"cell": {"a": 7.707, "b": 12.979, "c": 12.223, "beta": 101.42}, "sites": [["Ba", "4a", 0, 0.082, 0], ["Ce", "4a", 0.0268, 0.4178, 0.0895], ["Br", "4a", 0.1851, 0.2959, 0.9471], ["Br", "4a", 0.0766, 0.4139, 0.4567], ["Br", "4a", 0.2002, 0.1241, 0.4535], ["Br", "4a", 0.3751, 0.449, 0.2166], ["Br", "4a", 0.3529, 0.0589, 0.1969], ["Br", "4a", 0.4581, 0.257, 0.7009]], "relaxed_in": "r²SCAN+rVV10", "starting_structure": "a guess, made by putting other elements into another crystal's structure, and relaxing or resizing it with learned potentials"}, "ground_state": {"method": "r²SCAN+rVV10", "program": "dft", "energy_above_hull_meV_per_atom": 52, "magnetic_order": "none"}, "notes_on_the_results": {"notes": ["By Löwdin's projections, Br1's p orbital along the axis of Vzz holds 1.84 electrons, and the two across it 1.74 each on average; Br2's p orbital along the axis of Vzz holds 1.84 electrons, and the two across it 1.74 each on average; Br4's p orbital along the axis of Vzz holds 1.86 electrons, and the two across it 1.76 each on average. These counts move charge from anions to cations, so they compare only between sites with like neighbours, and to about 0.03 electron. In our tests an imbalance of under 0.2 electron followed the gradient poorly.", "Where the asymmetry is near 1, Vzz's sign and axis say little.", "The remaining notes are on the crystal's structure and ground state.", "The crystal's relaxation moved far from the starting structure.", "The crystal's strongest bonds, judged by their lengths, formed layers before its relaxation, and now form a three-dimensional network.", "Its Ce comes out tetravalent, with no moment, which is doubtful in a compound without N, O, F or Cl: in our tests Ce was trivalent in all 30 such compounds that had a gap and a measured structure, though most of their formulas ask for that. So the real crystal, if it exists, may have moments on Ce, and then a narrower gap or none, whatever the method's usual error."]}, "run_times": {"this_property": ["r²SCAN+rVV10 single point with electric field gradients (16 atoms, 63 k-points): 1.7 min on 16 vCPUs (Intel Xeon).", "r²SCAN+rVV10 single point (16 atoms, 63 k-points): 92 s on 16 vCPUs (Intel Xeon).", "Together these used 51 vCPU-minutes."]}}